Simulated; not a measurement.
{"material": "amorphous Dy₀.₆Al₀.₄O₀.₉₁N₀.₃₉ on monolayer MoSe₂", "family": "amorphous insulators on monolayer channels", "design": {"channel": "MoSe2", "host": "Dy", "guest": "Al", "share": 0.4, "nitrogen": 0.3}, "what": "one cell of amorphous Dy₀.₆Al₀.₄O₀.₉₁N₀.₃₉", "formula": "Al19Dy28N19O42", "method": "Quenched from the melt with the learned potential PET-MAD, which also gave the vibrations, and relaxed with its cell in r²SCAN (our DFT code). The gap with vibrations is from one snapshot, so its difference from the gap at rest is noisy. A gap is at Γ. It passes over one filled level for every 20 anions, and up to as many empty ones that are spread over fewer than ten atoms. The optical permittivity is from r²SCAN in VASP.", "check_against_measurements": {"summary": "This method failed its check, against 20 barriers for holes by photoemission on MoS₂ and WS₂ of one or more layers. A change of insulator was 1.31 eV off (root mean square), where 0.5 was allowed and predicting no change gives 1.28. The values were 1.0 eV off, and the worst, one each of TiO₂ and ZnO, 2.5 eV. Three changes of channel on silica were 0.95 eV off, against 0.57. Six conduction edges by internal photoemission were from 0.4 eV too low to 1.4 eV too high. These figures are from before hydrogen was tethered to the anions in the melt. The channel's gap, which the barrier for electrons subtracts, is unchecked, as are the density, the permittivity and the bonds.", "properties": {}}, "known_limit": "Where our DFT code holds a lanthanide's 4f shell in the core, it uses pslibrary's PAW files with an added f projector. That projector was set by agreement with VASP, so a repeat in VASP isn't wholly independent.", "caveats": ["The learned potential treated Dy as Y. DFT has Dy with its 4f shell in the core, so the edges leave out any 4f levels.", "By our own rule, a cell is partly crystallised if its cations' strongest Bragg peak is over half a perfect crystal's. Glassy ones have 0.15 to 0.4 of it, and some lie between.", "The hybrid's gaps of these glasses can miss those of real films by about 2 eV either way. Silica's is 9.9 eV against a measured 8.9 (Afanas'ev and Stesmans, 2000)."], "quench_ps": 14.1, "partly_crystallised": false, "density_g_cm3": 6.755, "optical_permittivity_zz": 4.207, "gap_ev": {"r2scan": 2.87, "hse06": 3.633, "dielectric_dependent_pbe0": 4.26, "dielectric_dependent_pbe0_with_vibrations": 4.13}, "cations": {"Al": {"anions_around": 4.053, "median_bond_angstrom": 1.831}, "Dy": {"anions_around": 6.286, "median_bond_angstrom": 2.333}}, "largest_force_left_ev_angstrom": 0.045, "structure_from_learned_potential": {"lattice_angstrom": [[11.443, 0.0, 0.0], [0.0, 11.443, 0.0], [0.0, 0.0, 11.443]], "sites_fractional": [["N", 0.4443, 0.6587, 0.6255], ["O", 0.5418, 0.0604, 0.7872], ["O", 0.4678, 0.3579, 0.752], ["Dy", 0.913, 0.2344, 0.9107], ["N", 0.2087, 0.1415, 0.3422], ["O", 0.6981, 0.8907, 0.472], ["Dy", 0.6122, 0.4748, 0.9874], ["Dy", 0.7926, 0.7788, 0.6231], ["Dy", 0.2323, 0.8603, 0.6106], ["O", 0.7023, 0.5017, 0.1651], ["Al", 0.7393, 0.6701, 0.8738], ["O", 0.0257, 0.1542, 0.7748], ["N", 0.9392, 0.0377, 0.3389], ["Dy", 0.8431, 0.4861, 0.7341], ["Dy", 0.0987, 0.7849, 0.0634], ["O", 0.489, 0.3834, 0.229], ["Al", 0.5955, 0.8303, 0.0912], ["Dy", 0.1055, 0.5646, 0.2541], ["N", 0.8755, 0.6991, 0.787], ["O", 0.881, 0.3618, 0.5688], ["Al", 0.3385, 0.4189, 0.2372], ["Al", 0.2332, 0.2531, 0.4669], ["Al", 0.656, 0.8079, 0.3485], ["Dy", 0.631, 0.1199, 0.05], ["N", 0.076, 0.2452, 0.5183], ["N", 0.5202, 0.9613, 0.0218], ["Al", 0.9277, 0.4736, 0.9995], ["O", 0.4161, 0.5102, 0.967], ["O", 0.1133, 0.72, 0.6296], ["N", 0.0003, 0.5846, 0.0904], ["Al", 0.9911, 0.3765, 0.447], ["N", 0.2565, 0.2545, 0.8147], ["O", 0.3076, 0.3575, 0.3791], ["O", 0.5165, 0.7497, 0.3756], ["Dy", 0.0233, 0.8585, 0.3876], ["N", 0.2376, 0.3907, 0.1167], ["Al", 0.0377, 0.6737, 0.7645], ["N", 0.0144, 0.4183, 0.8767], ["O", 0.7711, 0.1235, 0.5649], ["Al", 0.345, 0.2926, 0.6867], ["N", 0.237, 0.9171, 0.0105], ["O", 0.0453, 0.1367, 0.0381], ["O", 0.2588, 0.3996, 0.6142], ["Dy", 0.183, 0.084, 0.8886], ["Dy", 0.8151, 0.6719, 0.1275], ["Al", 0.518, 0.7097, 0.7613], ["Al", 0.4399, 0.7624, 0.5078], ["N", 0.6228, 0.8418, 0.7429], ["O", 0.731, 0.6726, 0.3233], ["O", 0.3219, 0.1427, 0.0526], ["Dy", 0.3716, 0.315, 0.9613], ["N", 0.6221, 0.5846, 0.8076], ["Al", 0.265, 0.8229, 0.8807], ["Dy", 0.3656, 0.0325, 0.3926], ["O", 0.7758, 0.3186, 0.8036], ["O", 0.928, 0.873, 0.0608], ["Dy", 0.9094, 0.0436, 0.1375], ["Dy", 0.8105, 0.3493, 0.2361], ["O", 0.2431, 0.9393, 0.776], ["O", 0.7158, 0.2748, 0.3878], ["Dy", 0.3101, 0.5383, 0.4906], ["O", 0.1045, 0.9651, 0.5277], ["Dy", 0.3262, 0.7559, 0.2474], ["Al", 0.0376, 0.6193, 0.5419], ["O", 0.8748, 0.9338, 0.7009], ["O", 0.7508, 0.15, 0.1913], ["O", 0.3601, 0.2032, 0.5523], ["O", 0.7957, 0.5457, 0.9567], ["O", 0.7938, 0.0756, 0.961], ["Dy", 0.0989, 0.3385, 0.7122], ["O", 0.0173, 0.5347, 0.6714], ["Al", 0.7588, 0.2759, 0.5362], ["Dy", 0.5894, 0.9911, 0.6095], ["O", 0.2686, 0.6657, 0.0763], ["O", 0.8728, 0.3421, 0.0616], ["Dy", 0.6106, 0.2395, 0.7756], ["O", 0.5691, 0.2821, 0.9677], ["O", 0.7405, 0.5763, 0.5658], ["O", 0.0992, 0.508, 0.4499], ["Dy", 0.7346, 0.07, 0.3672], ["Dy", 0.5663, 0.5026, 0.6337], ["O", 0.6219, 0.3127, 0.5927], ["N", 0.9248, 0.7096, 0.4765], ["Al", 0.0497, 0.1525, 0.3789], ["N", 0.4221, 0.7729, 0.8773], ["Dy", 0.8336, 0.8973, 0.8865], ["O", 0.6769, 0.89, 0.2205], ["O", 0.422, 0.9148, 0.5456], ["O", 0.3753, 0.9464, 0.2292], ["O", 0.8891, 0.4797, 0.3632], ["O", 0.4991, 0.4852, 0.4528], ["Dy", 0.5554, 0.5678, 0.2765], ["Al", 0.4106, 0.6636, 0.007], ["Dy", 0.175, 0.5274, 0.9685], ["Al", 0.5264, 0.9143, 0.863], ["O", 0.3203, 0.5637, 0.2915], ["Al", 0.8191, 0.5994, 0.4318], ["N", 0.1458, 0.7068, 0.8752], ["Dy", 0.964, 0.0723, 0.6154], ["O", 0.5423, 0.0988, 0.4127], ["N", 0.1218, 0.7554, 0.2592], ["O", 0.2948, 0.7452, 0.4516], ["Dy", 0.5123, 0.2961, 0.4163], ["Al", 0.3629, 0.9881, 0.0785], ["O", 0.9981, 0.2883, 0.304], ["Dy", 0.1708, 0.217, 0.1626], ["N", 0.7143, 0.7754, 0.9918], ["N", 0.508, 0.6975, 0.1311]]}, "structure_after_r2scan": {"lattice_angstrom": [[11.332, 0.117, 0.028], [0.117, 11.343, 0.2], [0.028, 0.2, 11.481]], "sites_fractional": [["N", 0.4354, 0.6604, 0.6208], ["O", 0.5318, 0.0553, 0.7755], ["O", 0.4702, 0.3533, 0.7617], ["Dy", 0.9059, 0.2363, 0.9164], ["N", 0.2163, 0.144, 0.3431], ["O", 0.6964, 0.892, 0.463], ["Dy", 0.635, 0.4523, 0.9731], ["Dy", 0.7936, 0.7848, 0.6176], ["Dy", 0.2432, 0.8521, 0.6297], ["O", 0.7007, 0.5023, 0.1618], ["Al", 0.7316, 0.6791, 0.8661], ["O", 0.0219, 0.1572, 0.7809], ["N", 0.9527, 0.0283, 0.3449], ["Dy", 0.8388, 0.494, 0.7341], ["Dy", 0.0932, 0.7789, 0.0589], ["O", 0.4904, 0.3768, 0.2387], ["Al", 0.5887, 0.8324, 0.0853], ["Dy", 0.1066, 0.559, 0.2534], ["N", 0.8726, 0.6986, 0.7811], ["O", 0.883, 0.363, 0.5739], ["Al", 0.3395, 0.4169, 0.241], ["Al", 0.2371, 0.2479, 0.4686], ["Al", 0.6536, 0.8131, 0.3398], ["Dy", 0.6298, 0.1071, 0.0707], ["N", 0.0798, 0.2428, 0.5198], ["N", 0.5134, 0.9626, 0.0118], ["Al", 0.9247, 0.4746, 0.9972], ["O", 0.4401, 0.5029, 0.975], ["O", 0.1083, 0.7248, 0.6139], ["N", 0.0047, 0.5782, 0.0853], ["Al", 0.992, 0.3749, 0.4476], ["N", 0.2527, 0.2615, 0.8219], ["O", 0.3058, 0.3617, 0.3863], ["O", 0.5147, 0.7535, 0.37], ["Dy", 0.0513, 0.8497, 0.4024], ["N", 0.2385, 0.3921, 0.1205], ["Al", 0.0355, 0.6796, 0.7567], ["N", 0.0079, 0.4152, 0.8761], ["O", 0.7849, 0.1233, 0.5651], ["Al", 0.3452, 0.2963, 0.6939], ["N", 0.2349, 0.9116, 0.0185], ["O", 0.0376, 0.1364, 0.0436], ["O", 0.2617, 0.4115, 0.6242], ["Dy", 0.1803, 0.0894, 0.8949], ["Dy", 0.8104, 0.6737, 0.1205], ["Al", 0.5162, 0.7089, 0.7534], ["Al", 0.4364, 0.7655, 0.4994], ["N", 0.6248, 0.8387, 0.737], ["O", 0.7289, 0.6756, 0.3143], ["O", 0.3124, 0.1427, 0.0526], ["Dy", 0.375, 0.3153, 0.9663], ["N", 0.6246, 0.5833, 0.8007], ["Al", 0.2657, 0.8245, 0.8871], ["Dy", 0.3633, 0.0197, 0.3904], ["O", 0.756, 0.3396, 0.8274], ["O", 0.9218, 0.8677, 0.0543], ["Dy", 0.913, 0.032, 0.1461], ["Dy", 0.8113, 0.35, 0.2385], ["O", 0.2412, 0.948, 0.7839], ["O", 0.7159, 0.2767, 0.3924], ["Dy", 0.3098, 0.5402, 0.4895], ["O", 0.1275, 0.9707, 0.5354], ["Dy", 0.3237, 0.7588, 0.2343], ["Al", 0.0342, 0.6155, 0.5395], ["O", 0.8828, 0.9314, 0.698], ["O", 0.7631, 0.1486, 0.1995], ["O", 0.3636, 0.2097, 0.5619], ["O", 0.7974, 0.5586, 0.9572], ["O", 0.7819, 0.0778, 0.9589], ["Dy", 0.0965, 0.3422, 0.7126], ["O", 0.0193, 0.5375, 0.6741], ["Al", 0.762, 0.2768, 0.5392], ["Dy", 0.5827, 0.9951, 0.6031], ["O", 0.2697, 0.6582, 0.0648], ["O", 0.8566, 0.3476, 0.0586], ["Dy", 0.611, 0.228, 0.7849], ["O", 0.566, 0.2621, 0.975], ["O", 0.7377, 0.5774, 0.5615], ["O", 0.0983, 0.5047, 0.4511], ["Dy", 0.7454, 0.0725, 0.3778], ["Dy", 0.565, 0.4986, 0.6346], ["O", 0.6242, 0.3057, 0.6007], ["N", 0.9231, 0.7105, 0.4697], ["Al", 0.0564, 0.148, 0.383], ["N", 0.4226, 0.7704, 0.8725], ["Dy", 0.8306, 0.903, 0.883], ["O", 0.6722, 0.8978, 0.209], ["O", 0.4232, 0.9124, 0.5516], ["O", 0.3786, 0.9494, 0.2249], ["O", 0.8889, 0.4802, 0.3617], ["O", 0.499, 0.4854, 0.4551], ["Dy", 0.5537, 0.5671, 0.2711], ["Al", 0.418, 0.6557, 0.005], ["Dy", 0.1691, 0.5255, 0.9665], ["Al", 0.525, 0.9116, 0.8573], ["O", 0.3217, 0.5653, 0.2893], ["Al", 0.8165, 0.6027, 0.4267], ["N", 0.1451, 0.7125, 0.8645], ["Dy", 0.9798, 0.0718, 0.6205], ["O", 0.5415, 0.0945, 0.4141], ["N", 0.1169, 0.7499, 0.252], ["O", 0.2894, 0.7707, 0.4389], ["Dy", 0.5102, 0.2935, 0.4231], ["Al", 0.3608, 0.9892, 0.0751], ["O", 0.9997, 0.2872, 0.3056], ["Dy", 0.166, 0.2189, 0.1646], ["N", 0.7067, 0.7816, 0.9839], ["N", 0.5017, 0.7038, 0.1314]]}, "run_times": ["r²SCAN and HSE06 on the channel in our DFT code, 2 runs (3 to 12 atoms): 10 to 58 s each on 16 vCPUs (AMD EPYC).", "melt, quench and vibrations of the glass with PET-MAD, 6 runs (108 atoms): 2,510 to 3,052 s each on 4 vCPUs (AMD EPYC).", "r²SCAN relaxation of the glass in our DFT code, 6 runs (108 atoms): 122 to 283 s each on 16 vCPUs (AMD EPYC).", "levels of the glass in our DFT code, once with HSE06 and twice with dielectric-dependent PBE0, 6 runs (108 atoms): 215 to 711 s each on 16 vCPUs (AMD EPYC, Intel Xeon).", "melt and quench of the film with PET-MAD, 16 runs (143 atoms): 2,087 to 2,747 s each on 4 vCPUs (AMD EPYC).", "relaxation of the sheet on the film with PET-MAD and D3, 16 runs (179 atoms): 453 to 645 s each on 4 vCPUs (AMD EPYC).", "r²SCAN+rVV10 relaxation of the stack in our DFT code, 16 runs (179 atoms): 103 to 230 s each on 16 vCPUs (AMD EPYC, Intel Xeon)."]}